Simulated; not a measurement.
{"formula": "Ba2Pd4AgSb3", "space_group": "P-4m2", "property": "Bader charges", "method": {"name": "r²SCAN, with Bader's analysis of the density", "program": "our DFT code", "known_error": "In our tests on over 100 crystals, our DFT code's and VASP's mean charges of an element differed by 0.01 e in the median, and by about 0.3 e at most, in perchlorates, where our DFT code's match a calculation with all the electrons."}, "notes": ["Sites are numbered by element in the order of the structure's list, and are given only where an element's atoms differ by 0.05 e or more.", "A Bader charge is not an oxidation state: in a salt it's usually smaller, and in an alloy it also counts how the atoms share the space.", "Our own script averages the atoms' charges, and gives any maximum of the density on a bond between two like atoms of a non-metal or metalloid to those atoms.", "Electrons between the atoms, as in an electride, count as an atom's unless the density has a maximum there.", "The values leave out spin–orbit coupling."], "structure": {"cell": {"a": 4.735, "c": 10.688}, "sites": [["Ba", "2g", 0, 0.5, 0.2516], ["Pd", "1a", 0, 0, 0], ["Pd", "1b", 0.5, 0.5, 0], ["Pd", "2g", 0, 0.5, 0.6256], ["Ag", "1c", 0.5, 0.5, 0.5], ["Sb", "1d", 0, 0, 0.5], ["Sb", "2g", 0, 0.5, 0.8763]], "relaxed_in": "r²SCAN", "starting_structure": "a calculated one from the Alexandria database"}, "values": {"mean_charges_e": {"Ba": 1.31, "Pd": -0.56, "Ag": -0.07, "Sb": -0.1}, "charges_of_unlike_sites_e": {"Pd1": -0.51, "Pd2": -0.52, "Pd3": -0.61, "Sb1": -0.16, "Sb2": -0.06}, "mean_basin_volumes_Å3": {"Ba": 25.8, "Pd": 22.2, "Ag": 20.8, "Sb": 26.1}}, "ground_state": {"method": "r²SCAN", "program": "our DFT code", "energy_above_hull_meV_per_atom": 0, "magnetic_order": "none"}, "run_times": {"this_property": ["Our DFT code, r²SCAN single point with Bader charges (10 atoms, 384 k-points): 57 s on 4 vCPUs (AMD EPYC)."]}}